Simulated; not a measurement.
{"formula": "Ag2HgGeO4", "space_group": "Fmm2", "property": "lattice thermal conductivity", "of": {"temperature_K": 300}, "method": {"name": "harmonic phonons by finite displacements in r²SCAN", "program": "Our DFT code for the forces and phonopy 4.13 for the interpolation, with our own scripts for the force constants and sums", "known_error": "In our tests of r²SCAN, 11 of 136 crystals with a measured structure had an imaginary mode, and in 7 crystals whose lowest mode was at 20i to 73i cm⁻¹, VASP's lay within 9 cm⁻¹ of it."}, "notes": ["The electrons are smeared by 0.15 eV, which weakens any anomaly that comes from the Fermi surface.", "In a metal an imaginary mode can depend on the functional: in our test on a compound without moments, one of about 70i cm⁻¹ in r²SCAN was a real 75 in PBEsol.", "The k-points can move a metal's low modes far: in our tests a denser mesh raised one by half in one metal, and made a large imaginary one real in another.", "Wavevectors q are in the reciprocal axes of the conventional cell.", "The values leave out spin–orbit coupling.", "The remaining notes are on the crystal's structure and ground state.", "r²SCAN puts Cu's and Ag's filled d levels too high, so such a compound's gap is typically 0.8 to 1.5 eV too narrow, and can close."], "values": {"conductivity_W_per_m_K": null}, "structure": {"cell": {"a": 6.661, "b": 6.844, "c": 10.677}, "sites": [["Ag", "8b", 0.25, 0.25, 0], ["Hg", "4a", 0, 0, 0.2181], ["Ge", "4a", 0, 0, 0.7631], ["O", "8c", 0, 0.201, 0.658], ["O", "8d", 0.2179, 0, 0.8548]], "relaxed_in": "r²SCAN", "starting_structure": "a calculated one from the Alexandria database"}, "ground_state": {"method": "r²SCAN", "program": "our DFT code", "energy_above_hull_meV_per_atom": 72, "magnetic_order": "none"}, "notes_on_the_results": {"notes": ["No conductivity was calculated, since the Boltzmann equation needs every phonon to be real.", "There are imaginary modes at 5 of the 5 wavevectors that were calculated. The lowest calculated mode is 34i cm⁻¹ at the zone-boundary point q = (0, 0, 1). It has 74% of its kinetic energy on Ag and 13% on Hg, and moves the atoms mostly along b. Ag moves furthest. So the crystal, as calculated, would distort at 0 K, unless zero-point motion prevents it. Heat can make such a structure stable, which harmonic phonons can't show."]}, "run_times": {"this_property": ["Our DFT code, r²SCAN single point (8 atoms, 768 k-points): 79 s on 4 vCPUs (Intel Xeon).", "Our DFT code, r²SCAN single point, 125 runs: from 15 s (8 atoms, 768 k-points) to 2.8 min (16 atoms, 800 k-points) on 16 vCPUs, summing to 2.0 h.", "phonopy, phonon spectrum and thermal properties from given force constants (8 atoms): 3 s on 4 vCPUs (AMD EPYC).", "phonopy, phonon density of states from given force constants (8 atoms): 3 s on 4 vCPUs (AMD EPYC).", "Together these used 32 vCPU-hours."]}}